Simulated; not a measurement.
{"formula": "C10H11FeN4O3S", "space_group": "P-1", "property": "Bader charges", "method": {"name": "r²SCAN+rVV10, with Bader's analysis of the density", "program": "our DFT code", "known_error": "In our tests on over 100 crystals, our DFT code's and VASP's mean charges of an element differed by 0.01 e in the median, and by about 0.3 e at most, in perchlorates, where our DFT code's match a calculation with all the electrons."}, "notes": ["Sites are numbered by element in the order of the structure's list, and are given only where an element's atoms differ by 0.05 e or more.", "A Bader charge is not an oxidation state: in a salt it's usually smaller, and in an alloy it also counts how the atoms share the space.", "Our own script averages the atoms' charges, and gives any maximum of the density on a bond between two like atoms of a non-metal or metalloid to those atoms.", "The remaining notes are on the crystal's structure and ground state.", "Without a U, the gap in r²SCAN+rVV10 of a compound with moments on an open d shell can be several times too narrow.", "r²SCAN+rVV10 can choose the wrong magnetic order, or give one to a crystal that really has none."], "values": {"mean_charges_e": {"Fe": 1.24, "C": 0.25, "O": -0.7, "N": -0.65, "H": 0.11, "S": -0.17}, "charges_of_unlike_sites_e": {"C1": 0.4, "C2": 0.0, "C3": 0.87, "C4": 0.4, "C5": -0.03, "C6": -0.02, "C7": -0.03, "C8": -0.06, "C9": -0.08, "C10": 1.0, "O1": -0.44, "O2": -0.44, "O3": -1.22, "N1": 0.03, "N2": -1.29, "N3": -1.35, "N4": 0.01, "H1": 0.06, "H2": 0.54, "H3": 0.07, "H4": 0.06, "H5": 0.06, "H6": 0.09, "H7": 0.08, "H8": 0.05, "H9": 0.05, "H10": 0.05, "H11": 0.05}, "mean_basin_volumes_Å3": {"Fe": 11.0, "C": 9.7, "O": 16.7, "N": 13.5, "H": 6.2, "S": 28.8}}, "structure": {"cell": {"a": 8.527, "b": 8.871, "c": 8.923, "alpha": 73.02, "beta": 73.62, "gamma": 86.79}, "sites": [["Fe", "2i", 0.1341, 0.1582, 0.2914], ["C", "2i", 0.0167, 0.774, 0.1478], ["C", "2i", 0.0558, 0.6753, 0.0481], ["C", "2i", 0.0963, 0.1041, 0.6655], ["C", "2i", 0.1177, 0.9028, 0.1271], ["C", "2i", 0.2012, 0.7086, 0.9238], ["C", "2i", 0.2629, 0.936, 0.0012], ["C", "2i", 0.3023, 0.8375, 0.9008], ["C", "2i", 0.3715, 0.5079, 0.3065], ["C", "2i", 0.4352, 0.7639, 0.3545], ["C", "2i", 0.4927, 0.6094, 0.3273], ["O", "2i", 0.0632, 0.6062, 0.6052], ["O", "2i", 0.3736, 0.3426, 0.024], ["O", "2i", 0.3676, 0.4336, 0.6749], ["N", "2i", -0.0004, 0.7138, 0.6453], ["N", "2i", 0.0447, 0.9765, 0.2464], ["N", "2i", 0.1154, 0.2264, 0.7213], ["N", "2i", 0.2878, 0.2441, 0.1276], ["H", "2i", 0.0257, 0.4223, 0.9319], ["H", "2i", 0.2166, 0.3015, 0.6814], ["H", "2i", 0.238, 0.6345, 0.8429], ["H", "2i", 0.2541, 0.5051, 0.3971], ["H", "2i", 0.3423, 0.035, 0.9821], ["H", "2i", 0.36, 0.7393, 0.4812], ["H", "2i", 0.3507, 0.561, 0.1867], ["H", "2i", 0.4141, 0.8612, 0.8013], ["H", "2i", 0.3559, 0.8197, 0.2783], ["H", "2i", 0.416, 0.3892, 0.3145], ["H", "2i", 0.4636, 0.1574, 0.6625], ["S", "2i", 0.2411, 0.0598, 0.5063]], "relaxed_in": "r²SCAN+rVV10", "starting_structure": "a measured one from the Crystallography Open Database"}, "ground_state": {"method": "r²SCAN+rVV10", "program": "our DFT code", "energy_above_hull_meV_per_atom": 310, "magnetic_order": "antiferromagnetic"}, "notes_on_the_results": {"notes": ["The remaining notes are on the crystal's structure and ground state.", "Its volume ends 7% smaller than in the measured structure from which it began. The calculation leaves out thermal and zero-point expansion."]}, "run_times": {"this_property": ["Our DFT code, r²SCAN+rVV10 single point with Bader charges (60 atoms, 75 k-points, spin-polarised): 3.1 min on 16 vCPUs (AMD EPYC)."]}}